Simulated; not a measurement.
{"formula": "YMgPd4In2", "space_group": "R-3m", "property": "relaxed structure and formation energy", "method": {"name": "r²SCAN", "program": "dft", "known_error": "On alloys and other crystals with few anions or none in our tests, it missed measured formation enthalpies by 0.05 eV per atom and volumes by 1.5% on average. Its competing phases and elements may have used any of our builds. Put on one zero, their energies agreed within 0.13 meV per atom in nine of ten, but about one magnetic run in fifty ended in another state."}, "notes": ["A learned potential took the relaxation's first steps, and DFT finished it. No distortion of lower symmetry was looked for, except any that an order of spins or orbitals brings, so the crystal may be unstable against one.", "The hull is built from a list of measured and predicted phases of these elements, in the same method. Most of those were relaxed by a learned potential and then loosely by DFT, which in a few left the potential's cell as it was.", "In our tests the cohesive energies of 22 transition metals missed by 0.4 eV per atom on average, and a compound carries its elements' errors in proportion.", "The states at the Fermi level are averaged over about 0.1 eV.", "A label such as Pd1 counts that element's sites, in the structure's order.", "Our list of phases has no other structure of this formula, so none was compared."], "values": {"formation_energy_eV_per_atom": -0.771, "energy_above_hull_meV_per_atom": 18, "cohesive_energy_eV_per_atom": 4.15, "band_gap_eV": 0.0, "states_at_fermi_level_per_eV_per_atom": 0.32, "unenhanced_sommerfeld_coefficient_mJ_per_K2_per_mol_of_atoms": 0.74, "density_g_per_cm3": 8.88, "volume_Å3_per_atom": 17.96, "magnetic_order": "none", "dimensions_of_bonding": 3, "is_polar": false, "nearest_neighbours_Å": {"Mg–Pd": 2.7, "Pd–In": 2.77, "Y–Pd": 2.9}, "neighbours": {"Y": "8 Pd (2 at 2.90 and 6 at 2.91 Å) and 6 In at 3.33 Å", "Mg": "8 Pd (2 at 2.70 and 6 at 2.84 Å) and 6 In at 3.27 Å", "Pd1": "4 In (1 at 2.77 and 3 at 2.85 Å), 3 Mg at 2.84 Å, 1 Y at 2.90 Å and 6 Pd (3 at 3.23 and 3 at 3.26 Å)", "Pd2": "1 Mg at 2.70 Å, 4 In (3 at 2.82 and 1 at 3.07 Å), 3 Y at 2.91 Å and 3 Pd at 3.23 Å", "In": "8 Pd at 2.77 to 3.07 Å, 3 Mg at 3.27 Å and 3 Y at 3.33 Å"}, "lowest_mixture_of_other_formulas": [{"formula": "MgPd2In", "space_group": "Fm-3m", "share_of_atoms": 0.5, "formation_energy_eV_per_atom": -0.702, "structure_is_from": "the Materials Project"}, {"formula": "YPd2In", "space_group": "P6_3/mmc", "share_of_atoms": 0.5, "formation_energy_eV_per_atom": -0.876, "structure_is_by_analogy": true}], "energy_above_that_mixture_meV_per_atom": 18}, "structure": {"cell": {"a": 4.665, "c": 22.88}, "sites": [["Y", "3a", 0, 0, 0], ["Mg", "3b", 0, 0, 0.5], ["Pd", "6c", 0, 0, 0.1266], ["Pd", "6c", 0, 0, 0.3818], ["In", "6c", 0, 0, 0.2478]], "relaxed_in": "r²SCAN", "before_relaxation": {"source": "a calculated one from the Alexandria database", "space_group": "R-3m", "cell": {"a": 4.722, "c": 22.844}, "sites": [["Y", "3a", 0, 0, 0], ["Mg", "3b", 0, 0, 0.5], ["Pd", "6c", 0, 0, 0.1273], ["Pd", "6c", 0, 0, 0.3798], ["In", "6c", 0, 0, 0.2491]]}}, "notes_on_the_results": {"notes": ["The formation energy is relative to hcp Y (ferromagnetic in r²SCAN, unlike the real metal; the moments lower that metal by about 40 meV per Y atom), hcp Mg, fcc Pd (ferromagnetic in r²SCAN, unlike the real metal; the moments lower that metal by about 10 meV per Pd atom) and tetragonal In.", "No lower state came from starting with parallel spins."]}, "run_times": {"relaxation_and_ground_state": ["The learned potential PET-MAD, first guess at the structure, which DFT may not use (8 atoms): 12 s on 4 vCPUs (AMD EPYC).", "r²SCAN single point, 5 runs (8 atoms): from 8 s (64 k-points, spin-polarised) to 17 s (784 k-points) on 4 vCPUs (AMD EPYC), summing to 59 s.", "r²SCAN relaxation (8 atoms, 256 k-points, 6 steps): 22 s on 4 vCPUs (AMD EPYC).", "r²SCAN single point with band energies (8 atoms, 338 k-points, bands at 154 k-points): 23 s on 4 vCPUs (AMD EPYC).", "Together these used 7.7 vCPU-minutes."]}}